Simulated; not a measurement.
{"material": "V", "space_group": "Im-3m (229)", "method": "Plane-wave PAW DFT in our DFT code, on a perfect, fully ordered crystal, which may really be disordered, or stable only at another pressure or temperature. The main method, r²SCAN, relaxed it at 0 K within its space group, and searched its primitive cell for a lower electronic or magnetic state. Its Fermi surface is in r²SCAN, PBEsol, LAK (the meta-GGA of Lebeda, Aschebrock and Kümmel) and HSE06, all from that structure and any moments, with no further search. Spin–orbit coupling is left out unless it's named. The interpolated bands were cut into sheets at a row of energies, for a thermal mean at 295 K, and Chambers's formula was summed over the electrons' semiclassical orbits on them, without magnetic breakdown. Except in any section on phonons, the scattering isn't calculated. Every state is assumed to have either the same mean free path λ or the same relaxation time, whose size then cancels from the weak-field Hall coefficient.", "definitions": "The Hall tensor R is that of E = (R B) × J, and is negative for electrons. Its mean is a third of its trace. The Hall density is 1/|eR|, from that mean, and counts the carriers only for a single round pocket. ρλ is the resistivity times an equal path, and its mean is that of the mean conductivity. The Hall mobility is the size of the mean R over the mean resistivity, so in an anisotropic metal it mixes directions. It's left out where the anisotropy is extreme, or puts it above the mobility for every choice of axes. The ballistic conductance is per area of the named plane. x lies along a, y in the plane of a and b, and z at right angles to both.", "tests": "Our tests, as shares of a Hall tensor's largest component (or of 0.5e-10 m³/C, if that is more), for assumed scattering: in the main method, finer meshes and sheets moved about 4,000 metals' tensors at 0 K by a median 0.3%, about one in 100 by over 10%, and the worst by 56%. Our own sum over the triangles stands in for the orbits where the usual sheets failed, where ρλ differs over tenfold between directions, or where the tensors at 0 and 295 K lie very far apart. In PBEsol, VASP with BoltzTraP2 repeated 131 cells of up to 8 atoms within a median 2.5% for equal paths and 5% for equal times, though a tenth were over about 20% off, and the worst 73%. The finer settings moved the mean transverse magnetoresistance at 100 T nm by a median 0.3% of itself and up to 20%, where it's over 0.001%. HSE06's k-mesh is twice as coarse as the others', and neither it nor the phonons' meshes were tested.", "lab_check": "Our Hall coefficients missed their lab check, which was fixed beforehand for equal paths. In 16 nonmagnetic elements at room temperature, the main method's differed from the measured ones by a median 59%, and had the wrong sign in 5 of the 14 that aren't near zero. For equal times they differed by 41%, with one of those signs wrong and another value near zero, and with the phonons' own scattering by 24% (in 15), with none wrong. Most of the measurements were taken at second hand, and one doubtful one was left out.", "series": ["Elemental metals: Hall coefficients"], "doubts": ["Some of these results are doubtful; see the notes after them."], "with_the_phonons'_scattering": {"method": "The linearised Boltzmann equation was solved at 295 K, at each functional's own 0 K lattice and without spin–orbit coupling, with harmonic phonons and their couplings from density-functional perturbation theory. It leaves out thermal expansion, anharmonicity, defects and all other scattering. The mean free path is ρλ over the resistivity, averaged over three axes.", "doubts": ["Some of these results are doubtful; see the notes after them."], "by_method": {"r²SCAN": {"Hall_coefficient_1e-10_m3_C": 0.666, "resistivity_uohm_cm": 29.5, "mean_free_path_nm": 1.19, "Hall_mobility_cm2_V_s": 2.3, "cell_lengths_A": [2.982, 2.982, 2.982]}, "PBEsol": {"Hall_coefficient_1e-10_m3_C": 0.661, "resistivity_uohm_cm": 23.0, "mean_free_path_nm": 1.46, "Hall_mobility_cm2_V_s": 2.9, "cell_lengths_A": [2.959, 2.959, 2.959]}, "RPBE": {"Hall_coefficient_1e-10_m3_C": 0.751, "resistivity_uohm_cm": 25.7, "mean_free_path_nm": 1.39, "Hall_mobility_cm2_V_s": 2.9, "cell_lengths_A": [3.021, 3.021, 3.021]}}, "the_resistivity's_lab_check": "This method passed its lab check on elemental metals. At room temperature the main method differed from the measured phonon-limited resistivities of 7 nonmagnetic cubic metals by 8% on average (6 too low), and gave no value for one hexagonal one. In the one magnet, whose scattering by spins it leaves out, it was 55% too low. It differed from less certain values for Ru by 13% on average (all too low).", "notes_on_the_results": {"doubts": ["In r²SCAN, PBEsol and RPBE its mean free path is only a few atomic spacings, where the Boltzmann equation is unreliable."]}}, "Hall_coefficient_at_295_K_for_assumed_scattering_1e-10_m3_C": {"r²SCAN": {"equal_mean_free_paths": 0.692, "equal_relaxation_times": 0.726}, "PBEsol": {"equal_mean_free_paths": 0.686, "equal_relaxation_times": 0.709}, "LAK": {"equal_mean_free_paths": 0.704, "equal_relaxation_times": 0.744}, "HSE06": {"equal_mean_free_paths": 0.698, "equal_relaxation_times": 0.704}}, "its_mean_for_equal_paths": {"sign": "All 4 methods with a value have it positive, though they share that assumption.", "range_across_methods_1e-10_m3_C": 0.018, "as_percent_of_their_mean_size": 2.6}, "from_that_mean": {"r²SCAN": {"sign": "as of holes", "Hall_density_1e22_per_cm3": 9.01, "Hall_density_per_atom": 1.2, "Hall_mobility_for_each_nm_of_path_cm2_V_s": 1.96}, "PBEsol": {"sign": "as of holes", "Hall_density_1e22_per_cm3": 9.1, "Hall_density_per_atom": 1.21, "Hall_mobility_for_each_nm_of_path_cm2_V_s": 1.99}, "LAK": {"sign": "as of holes", "Hall_density_1e22_per_cm3": 8.86, "Hall_density_per_atom": 1.18, "Hall_mobility_for_each_nm_of_path_cm2_V_s": 1.93}, "HSE06": {"sign": "as of holes", "Hall_density_1e22_per_cm3": 8.94, "Hall_density_per_atom": 1.19, "Hall_mobility_for_each_nm_of_path_cm2_V_s": 1.95}}, "by_band_in_r²SCAN_for_equal_paths": {"about": "The bands near the Fermi level, upwards in energy, but for those with next to no part. Two that a screw axis sticks together on a face of the zone count as one.", "bands": [{"percent_of_the_conductivity": 15.4, "part_of_the_mean_Hall_coefficient_1e-10_m3_C": 0.147}, {"percent_of_the_conductivity": 84.6, "part_of_the_mean_Hall_coefficient_1e-10_m3_C": 0.546}]}, "magnetoresistance": {"about": "The rise of the resistivity in a field, in % and to no finer than 0.001, for equal paths. It depends only on the field times the path. A mean is over fields and currents along x, y and z. These values have no lab check.", "transverse_mean": {"r²SCAN": {"100 T nm": 0.15, "1000 T nm": 8.2}, "PBEsol": {"100 T nm": 0.15, "1000 T nm": 8.2}, "LAK": {"100 T nm": 0.14, "1000 T nm": 8.0}, "HSE06": {"100 T nm": 0.14, "1000 T nm": 8.0}}, "longitudinal_mean": {"r²SCAN": {"100 T nm": 0.067, "1000 T nm": 2.5}, "PBEsol": {"100 T nm": 0.072, "1000 T nm": 2.6}, "LAK": {"100 T nm": 0.06, "1000 T nm": 2.2}, "HSE06": {"100 T nm": 0.06, "1000 T nm": 2.2}}}, "Fermi_surface": {"r²SCAN": {"rho_lambda_1e-16_ohm_m2": 3.53, "mean_speed_1e5_m_s": 4.84, "ballistic_conductance_1e15_S_m2": {"(001)": 2.19, "(110)": 2.1, "(111)": 2.1}}, "PBEsol": {"rho_lambda_1e-16_ohm_m2": 3.45, "mean_speed_1e5_m_s": 4.74, "ballistic_conductance_1e15_S_m2": {"(001)": 2.23, "(110)": 2.15, "(111)": 2.15}}, "LAK": {"rho_lambda_1e-16_ohm_m2": 3.65, "mean_speed_1e5_m_s": 4.79, "ballistic_conductance_1e15_S_m2": {"(001)": 2.11, "(110)": 2.02, "(111)": 2.03}}, "HSE06": {"rho_lambda_1e-16_ohm_m2": 3.59, "mean_speed_1e5_m_s": 5.85, "ballistic_conductance_1e15_S_m2": {"(001)": 2.16, "(110)": 2.06, "(111)": 2.06}}}, "at_0_K": {"Hall_coefficient_1e-10_m3_C": {"r²SCAN": {"equal_mean_free_paths": 0.702, "equal_relaxation_times": 0.725}}, "largest_change_of_a_component_with_finer_meshes_and_sheets_in_r²SCAN": {"equal_mean_free_paths": {"1e-10_m3_C": 0.001, "percent_of_the_largest_component": 0.1}, "equal_relaxation_times": {"1e-10_m3_C": 0.0, "percent_of_the_largest_component": 0.1}}}, "copper_calculated_likewise": {"Hall_coefficient_at_295_K_1e-10_m3_C": {"with_the_phonons'_scattering": {"r²SCAN": -0.399, "PBEsol": -0.389, "RPBE": -0.477}, "equal_mean_free_paths": {"r²SCAN": -0.357, "PBEsol": -0.358, "LAK": -0.35, "HSE06": -0.375}, "equal_relaxation_times": {"r²SCAN": -0.452, "PBEsol": -0.453, "LAK": -0.444, "HSE06": -0.472}}, "transverse_magnetoresistance_at_100_T_nm_percent": {"r²SCAN": 0.027, "PBEsol": 0.027, "LAK": 0.027, "HSE06": 0.028}}, "structure_in_r²SCAN": {"conventional_cell": {"lengths_A": [2.9824, 2.9824, 2.9824], "angles_deg": [90.0, 90.0, 90.0]}, "primitive_vectors_A": [[-1.4912, 1.4912, 1.4912], [1.4912, -1.4912, 1.4912], [1.4912, 1.4912, -1.4912]], "fractional_sites": [["V", 0.0, 0.0, 0.0]]}, "notes_on_the_results": {"doubts": ["In HSE06 the program warned of a possible lower state, with a gap or unpaired spins, though true metals can get that warning too. None was searched for."]}, "run_times": ["r²SCAN relaxation of the crystal, with a search for lower electronic states, in our DFT code (1 atoms): 33 s on 16 vCPUs (AMD EPYC).", "r²SCAN Fermi sheets at 295 K, with their orbits in a magnetic field, in our DFT code (1 atoms): 169 s on 16 vCPUs (Intel Xeon).", "r²SCAN Fermi sheets at 0 K, with their orbits in a magnetic field, in our DFT code, 2 runs (1 atoms): 15 to 39 s each on 16 vCPUs (Intel Xeon).", "PBEsol Fermi sheets at 295 K, with their orbits in a magnetic field, in our DFT code (1 atoms): 50 s on 16 vCPUs (AMD EPYC).", "LAK Fermi sheets at 295 K, with their orbits in a magnetic field, in our DFT code (1 atoms): 144 s on 16 vCPUs (Intel Xeon).", "HSE06 Fermi sheets at 295 K, with their orbits in a magnetic field, in our DFT code (1 atoms): 127 s on 16 vCPUs (Intel Xeon).", "r²SCAN phonons and their Hall coefficient, in our DFT code (1 atoms): 699 s on 32 vCPUs (Intel Xeon).", "PBEsol relaxation of the crystal, with a search for lower electronic states, in our DFT code (1 atoms): 19 s on 32 vCPUs (AMD EPYC).", "PBEsol phonons and their Hall coefficient, in our DFT code (1 atoms): 105 s on 32 vCPUs (Intel Xeon).", "RPBE relaxation of the crystal, with a search for lower electronic states, in our DFT code (1 atoms): 25 s on 32 vCPUs (AMD EPYC).", "RPBE phonons and their Hall coefficient, in our DFT code (1 atoms): 241 s on 32 vCPUs (Intel Xeon)."]}